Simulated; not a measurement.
{"formula": "Cs(NH3)2Se", "space_group": "Cmcm", "property": "relaxed structure and formation energy", "method": {"name": "r²SCAN+rVV10", "program": "dft", "known_error": "On layered crystals in our tests, it missed measured formation enthalpies by 0.08 eV per atom and volumes by 1.9% on average. Its competing phases and elements may have used any of our builds. Put on one zero, their energies agreed within 0.13 meV per atom in nine of ten, but about one magnetic run in fifty ended in another state."}, "notes": ["The hull is built from a list of measured and predicted phases of these elements, in the same method. Most of those were relaxed by a learned potential and then loosely by DFT, which in a few left the potential's cell as it was.", "The formation energy leaves out zero-point energy, which matters with so much hydrogen, and in our tests those of compounds rich in N–H bonds lay 0.06 to 0.19 eV per atom below their measured enthalpies.", "A label such as H1 counts that element's sites, in the structure's order.", "Our list of phases has no other structure of this formula, so none was compared."], "caution": "Some of these results are doubtful; see the notes after them.", "structure": {"cell": {"a": 10.137, "b": 9.367, "c": 5.227}, "sites": [["Cs", "4c", 0, 0.1627, 0.25], ["N", "8g", 0.1987, 0.8746, 0.25], ["H", "8g", 0.1657, 0.771, 0.25], ["H", "16h", 0.24, 0.3889, 0.0972], ["Se", "4c", 0, 0.5428, 0.25]], "relaxed_in": "r²SCAN+rVV10", "before_relaxation": {"source": "a calculated one from the Alexandria database", "space_group": "C2/c", "cell": {"a": 10.586, "b": 9.536, "c": 5.389, "beta": 95.52}, "sites": [["Cs", "4e", 0, 0.1677, 0.25], ["N", "8f", 0.197, 0.1192, 0.7838], ["H", "8f", 0.165, 0.2214, 0.7694], ["H", "8f", 0.2364, 0.3877, 0.0644], ["H", "8f", 0.249, 0.0981, 0.6371], ["Se", "4e", 0, 0.5422, 0.25]]}}, "values": {"formation_energy_eV_per_atom": -0.507, "energy_above_hull_meV_per_atom": 20, "cohesive_energy_eV_per_atom": 3.22, "band_gap_eV": 0.0, "states_at_fermi_level_per_eV_per_atom": 0.02, "unenhanced_sommerfeld_coefficient_mJ_per_K2_per_mol_of_atoms": 0.05, "density_g_per_cm3": 3.29, "volume_Å3_per_atom": 12.41, "magnetic_order": "none", "dimensions_of_bonding": 2, "is_polar": false, "nearest_neighbours_Å": {"N–H": 1.02, "H–Se": 2.72, "Cs–N": 3.32}, "neighbours": {"Cs": "8 N (4 at 3.32, 2 at 3.37 and 2 at 3.64 Å) and 3 Se (1 at 3.56 and 2 at 3.80 Å)", "N": "3 H (2 at 1.02 and 1 at 1.03 Å) and 4 Cs (2 at 3.32, 1 at 3.37 and 1 at 3.64 Å)", "H1": "1 N at 1.03 Å, facing 1 Se at 2.72 Å (N–H···Se 161°)", "H2": "1 N at 1.02 Å, facing 1 N at 2.93 Å (N–H···N 117°, beyond van der Waals contact)", "Se": "2 H at 2.72 Å (bonded to other atoms), 2 Se at 2.73 Å (Se–Se–Se 146°) and 3 Cs (1 at 3.56 and 2 at 3.80 Å)"}, "lowest_mixture_of_other_formulas": [{"formula": "NH3", "space_group": "P2_13", "share_of_atoms": 0.8, "formation_energy_eV_per_atom": -0.365, "structure_is_from": "the Materials Project"}, {"formula": "Cs2Se2", "space_group": "Pbam", "share_of_atoms": 0.2, "formation_energy_eV_per_atom": -1.179, "structure_is_by_analogy": true}], "energy_above_that_mixture_meV_per_atom": 20}, "notes_on_the_results": {"notes": ["DFT reaches this structure both by itself and after a learned potential has taken the relaxation's first steps. No distortion of lower symmetry was looked for, except any that an order of spins or orbitals brings, so the crystal may be unstable against one.", "The states at the Fermi level are averaged over about 0.1 eV. Its bands overlap so little that this average may be what gives it most of them, so they and the Sommerfeld coefficient are only rough.", "The crystal's relaxation began in space group C2/c with 20 atoms in the primitive cell, and ended within 0.03 Å of the higher symmetry of space group Cmcm.", "The strongest bonds, judged by their lengths, form layers, and the shortest contact between those is H–H at 2.47 Å. Between atoms other than H it is N–Se at 3.44 Å.", "The formation energy is relative to bcc Cs, N₂ molecules, H₂ molecules and trigonal Se.", "No moments survive from a start with parallel spins.", "It has no gap, as the valence and conduction bands overlap, by at least 0.04 eV.", "Its bands, in r²SCAN+rVV10, touch or overlap only slightly, and that functional can close a real gap."]}, "run_times": {"relaxation_and_ground_state": ["The learned potential PET-MAD, first guess at the structure, which DFT may not use (20 atoms): 14 s on 4 vCPUs (Intel Xeon).", "r²SCAN+rVV10 single point, 4 runs (20 atoms): from 5 s to 10 s (both of those: 40 k-points, spin-polarised) on 16 vCPUs, summing to 31 s.", "r²SCAN+rVV10 relaxation, 6 runs (20 atoms): from 11 s (24 k-points, 7 steps) to 16 s (64 k-points, 6 steps) on 16 vCPUs (Intel Xeon), summing to 81 s.", "r²SCAN+rVV10 single point with band energies, 3 runs (20 atoms, 180 k-points): from 9 s (bands at 47 k-points) to 17 s (bands at 271 k-points) on 16 vCPUs (Intel Xeon), summing to 39 s.", "Together these used 41 vCPU-minutes."]}}